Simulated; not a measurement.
{"formula": "Rb2K3TeO6", "space_group": "C2/m", "property": "Bader charges", "method": {"name": "r²SCAN, with Bader's analysis of the density", "program": "our DFT code", "known_error": "In our tests on over 100 crystals, our DFT code's and VASP's mean charges of an element differed by 0.01 e in the median, and by about 0.3 e at most, in perchlorates, where our DFT code's match a calculation with all the electrons."}, "notes": ["A Bader charge is not an oxidation state: in a salt it's usually smaller, and in an alloy it also counts how the atoms share the space.", "Our own script averages the atoms' charges, and gives any maximum of the density on a bond between two like atoms of a non-metal or metalloid to those atoms.", "Electrons between the atoms, as in an electride, count as an atom's unless the density has a maximum there.", "The values leave out spin–orbit coupling.", "The remaining notes are on the crystal's structure and ground state.", "Without a U, r²SCAN can turn an insulating oxide or halide with moments into a metal.", "r²SCAN can give a metal moments that are too large, or that the real one lacks, and can choose the wrong order."], "caution": "The crystal's structure or ground state is in some doubt; see the notes after the results.", "values": {"mean_charges_e": {"Rb": 0.83, "K": 0.84, "Te": 3.36, "O": -1.26}, "mean_basin_volumes_Å3": {"Rb": 25.4, "K": 21.2, "Te": 8.8, "O": 17.0}}, "structure": {"cell": {"a": 6.746, "b": 11.491, "c": 6.295, "beta": 112.39}, "sites": [["Rb", "4g", 0, 0.1665, 0], ["K", "2c", 0, 0, 0.5], ["K", "4h", 0, 0.3374, 0.5], ["Te", "2b", 0, 0.5, 0], ["O", "4i", 0.3282, 0, 0.187], ["O", "8j", 0.1842, 0.3803, 0.1994]], "relaxed_in": "r²SCAN", "starting_structure": "a calculated one from the Alexandria database"}, "ground_state": {"method": "r²SCAN", "program": "our DFT code", "energy_above_hull_meV_per_atom": 81, "magnetic_order": "ferromagnetic", "kind_of_order_is_decided_in_this_method": false}, "notes_on_the_results": {"notes": ["The remaining notes are on the crystal's structure and ground state.", "The magnetic order is undecided, since the lowest states are too close to rank with confidence.", "The ground state's Fermi level lies about 0.1 eV below a gap of about 2.5 eV, with 1 hole between them for every 12 atoms."]}, "run_times": {"this_property": ["Our DFT code, r²SCAN single point with Bader charges (12 atoms, 432 k-points, spin-polarised): 29 s on 16 vCPUs (AMD EPYC)."]}}